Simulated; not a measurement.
{"formula": "Al2(SeO4)3", "space_group": "R-3", "property": "spin–orbit splittings at the band edges", "method": {"name": "r²SCAN with spin–orbit coupling", "program": "dft", "known_error": "In our tests on 11 semiconductors with no atom heavier than tellurium, r²SCAN's split-off energies were typically 5% under the measured ones (in Carrier and Wei, arXiv:cond-mat/0403409), while its gaps are usually too narrow, and its spin splittings have had only one test against measurement (Sakano et al., arXiv:1205.3005)."}, "notes": ["The bands, and so the gap, were made self-consistent with spin–orbit coupling, with no atom moved.", "The crystal has an inversion, which with time reversal keeps every level twofold, so no band's spins are split.", "Coordinates of k are in the reciprocal axes of the conventional cell.", "The remaining notes are on the crystal's structure and ground state.", "The gap in r²SCAN is typically 20 to 30% too narrow, by our tests."], "caution": "The crystal's structure or ground state is in some doubt; see the notes after the results.", "values": {"r²SCAN_gap_without_the_coupling_eV": 4.36, "r²SCAN_gap_with_the_coupling_eV": 4.36, "valence_top_at": "near k = (0.33, −0.08, 0.67)", "conduction_bottom_at": "Γ", "valence_spin_splitting_meV": 0, "valence_spin_splitting_coefficient_α_eV_Å": 0, "conduction_spin_splitting_meV": 0, "conduction_spin_splitting_coefficient_α_eV_Å": 0}, "structure": {"cell": {"a": 8.309, "c": 22.288}, "sites": [["Al", "6c", 0, 0, 0.1422], ["Al", "6c", 0, 0, 0.3514], ["Se", "18f", 0.0024, 0.2871, 0.7489], ["O", "18f", 0.0151, 0.8164, 0.1872], ["O", "18f", 0.0343, 0.1914, 0.0886], ["O", "18f", 0.0895, 0.2149, 0.3998], ["O", "18f", 0.0928, 0.2156, 0.6969]], "relaxed_in": "r²SCAN", "starting_structure": "a calculated one from the Materials Project"}, "ground_state": {"method": "r²SCAN", "program": "dft", "energy_above_hull_meV_per_atom": 0, "magnetic_order": "none"}, "notes_on_the_results": {"notes": ["Without the coupling, neither edge is a threefold level that lies clear of the other bands, so no split-off energy is given.", "The remaining notes are on the crystal's structure and ground state.", "Learned potentials relaxed some other structures of this formula and put them higher, and DFT didn't calculate them, so one may still be lower."]}, "run_times": {"this_property": ["r²SCAN+SOC single point with band energies (34 atoms, 25 k-points, with a search for the band edges over many further k-points): 27 s on 16 vCPUs (AMD EPYC)."]}}